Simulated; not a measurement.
{"formula": "RbK2TlF6", "space_group": "P2_1/c", "property": "electric field gradients and quadrupole couplings", "method": {"name": "r²SCAN", "program": "dft", "known_error": "In our tests on 74 crystals, 83 quadrupole couplings of various elements lay typically 10% from the measured ones, and within 25% four times in five, though small ones can be far off."}, "notes": ["The gradients are for atoms at rest. Vzz is the tensor's principal value of largest size. A coupling is the size of eQVzz/h, for the isotope's tabulated quadrupole moment Q (Stone, IAEA, INDC(NDS)-0833, 2021). A site's number counts its element's sites in the structure's order.", "Spin–orbit coupling is left out, which can move the gradients at and beside Tl. In our tests it moved some heavy elements' by next to nothing, and Bi's in Bi₂Se₃ by over half.", "We haven't compared a gradient at Tl with measurement, so the known error doesn't cover it.", "The remaining notes are on the crystal's structure and ground state.", "The gap of a halide in r²SCAN is typically 25 to 35% too narrow, by our tests."], "caution": "Some of these results are doubtful; see the notes after them.", "values": {"sites": {"Rb": {"Vzz_1e21_V_per_m2": -5.08, "asymmetry": 0.11, "isotope": "87Rb", "quadrupole_coupling_size_MHz": 16.4, "highest_NQR_line_MHz": 8.22}, "K": {"Vzz_1e21_V_per_m2": 1.7, "asymmetry": 0.99, "isotope": "39K", "quadrupole_coupling_size_MHz": 2.48, "highest_NQR_line_MHz": 1.43}, "Tl": {"Vzz_1e21_V_per_m2": 4.83, "asymmetry": 0.72}, "F1": {"Vzz_1e21_V_per_m2": 9.02, "asymmetry": 0.12}, "F2": {"Vzz_1e21_V_per_m2": 8.85, "asymmetry": 0.09}, "F3": {"Vzz_1e21_V_per_m2": 9.06, "asymmetry": 0.04}}}, "structure": {"cell": {"a": 6.337, "b": 6.763, "c": 10.819, "beta": 123.66}, "sites": [["Rb", "2a", 0, 0, 0], ["K", "4e", 0.2167, 0.0509, 0.7329], ["Tl", "2d", 0.5, 0, 0.5], ["F", "4e", 0.1758, 0.163, 0.4625], ["F", "4e", 0.2448, 0.7444, 0.4039], ["F", "4e", 0.4114, 0.0906, 0.2832]], "relaxed_in": "r²SCAN", "starting_structure": "a calculated one from the Alexandria database"}, "ground_state": {"method": "r²SCAN", "program": "dft", "energy_above_hull_meV_per_atom": 16, "magnetic_order": "none"}, "notes_on_the_results": {"notes": ["Where the asymmetry is near 1, Vzz's sign and axis say little."]}, "run_times": {"this_property": ["r²SCAN single point with electric field gradients (20 atoms, 96 k-points): 14 s on 16 vCPUs (Intel Xeon)."]}}